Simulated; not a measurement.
{"property": "XPS core-level shifts at a defect", "host": "wurtzite GaN", "formula": "GaN", "space_group": "P6_3mc", "defect": "F on a site of N next to P on a site of N", "symbol": "F_N–P_N(0)", "charge": 0, "series": ["Core-level shifts of F in wurtzite GaN", "Core-level shifts of P in wurtzite GaN", "Core-level shifts of the host's atoms around a guest on a site of N next to P on a site of N in wurtzite GaN"], "method": "Every value is calculated by DFT, and not measured, in the plane-wave PAW program VASP 6.6.1. The cell has 156 sites, on a lattice from r²SCAN in our DFT code, with one mean-value k-point, a cutoff of 410 eV, a finer grid for the density than usual and the PAW files F, Ga_d_GW, N and P_GW. The start is the lowest state of this charge in an earlier search of many sites, shapes and spins, in r²SCAN and HSE06. Its relaxation is in the meta-GGA r²SCAN, as a closed shell. That state's bonds, charges and core levels are used to choose at most three atoms, within 5.5 Å of the defect. On that structure, r²SCAN, the screened hybrid HSE06 and the GGA PBEsol give each one's binding energy as the difference of two total energies (ΔSCF), without and with a whole core hole. Its electron leaves the cell, the valence electrons relax, and the atoms and the other core electrons are held. The hole has no spin, and there is no spin–orbit coupling. Such an energy holds a constant of the PAW file, so only its shift is given, from a reference in the same supercell. Our own code aligns each cell with the perfect one by its far atoms' core levels, and takes out the potential of a charged defect's images, as Kumagai and Oba's point charges (Phys. Rev. B 89, 195205) in the crystal's calculated static permittivity. Bader charges are from critic2, with the smooth valence density summed in the whole density's basins, so they can differ from all-electron ones. The warm-ups start from neutral atoms' density, which in a charged cell draws a harmless warning from VASP's mixer (BRMIX).", "definitions": "A positive shift is to a higher binding energy. It's that between two peaks of one sample, with one Fermi level, in the limit of few defects. A defect that moves the Fermi level also moves all the peaks together, which isn't counted. A charged defect's own potential is counted, with no screening by free carriers or by a nearby defect of the other sign. The initial-state part is from the Kohn–Sham core level in the ground state, and the screening part is the rest, which is negative where the electrons screen the hole better than at the reference. The final state is the one that an SCF with a closed shell reached, and there are no satellites, widths or intensities. Few atoms lie beside a dilute defect, so a shift doesn't show that its peak could be seen. A small v is a vacancy.", "lab_check": "This method missed its lab check, whose mark was a mean miss of 25%. On 36 shifts of a host's atom with one or two known bonds changed, r²SCAN's mean miss was 0.63 eV, or 56% of the measured shifts' mean size (59% in HSE06 and 52% in PBEsol). Of the 34 that were measured at 0.3 eV or more, it gave 33 the right sign and 1 almost no shift, but it gave the smaller shift of Si–H in silicon the wrong sign. All are lines of O, C, Si, Ge or As, so no metal's line was checked, and none was measured at a lone defect in a bulk crystal. They are of the same bond at a surface, at an interface or in a film, where its strain, screening and charge differ. Our shift was too large in 13 of the 14 where our defect was charged (mostly O–H), and too small in 15 of the 22 where it was neutral. On 6 shifts between two forms of a guest, mostly in heavily doped or implanted samples, r²SCAN's mean miss was 2.55 eV (89%), with every sign right. Most of that miss is from two shifts in SiO₂ between forms of opposite charge, which it made about 2.5 times too large.", "known_error": "In our tests in r²SCAN, a cell about twice as large moved 35 shifts at 16 charged defects by a mean 0.02 eV (1.5% of their mean size) and at most 0.08, and 12 shifts at 6 neutral ones by a mean 0.04 eV (6%) and at most 0.15, at a deep defect in silicon. A cutoff of 600 eV with harder PAW files for the light elements moved 20 shifts by a mean 0.01 eV (0.7%). Like atoms' core levels in the perfect cells differ by up to 0.04 eV, and mostly by under 0.01, so a shift of under 0.1 eV means little. Searching 61 defects again, with three times the random moves, found a lower state at 7 of their 183 stable charges (4%).", "notes": ["In our tests on a few gas molecules, the frozen core of this PAW file for P made P 2p shifts about 8% larger than all-electron ΔSCF's in PySCF."], "lines": [{"line": "F 1s", "atom": "F1", "which": "the defect's own F", "neighbours_in_r²SCAN": "3 Ga at 1.91 to 2.46 Å", "Bader_charge_in_r²SCAN_e": -0.83, "against": "the line of F_N(+2) in the same crystal", "shift_eV": {"r²SCAN": -1.77, "HSE06": -1.85, "PBEsol": -1.66}, "agreement_between_methods": "The three methods agree on the sign. They span 0.19 eV, or 11% of their mean size.", "parts_in_r²SCAN_eV": {"initial_state": -2.09, "screening": 0.32}, "alignment_and_images_included_in_r²SCAN_eV": -0.59, "reference_sites_in_r²SCAN": [{"neighbours": "4 Ga at 2.19 to 2.28 Å", "Bader_charge_e": -0.83}]}, {"line": "P 2p", "atom": "P2", "which": "the defect's own P", "neighbours_in_r²SCAN": "4 Ga at 2.22 to 2.28 Å", "Bader_charge_in_r²SCAN_e": -1.03, "against": "the line of P_Ga(+2) in the same crystal", "shift_eV": {"r²SCAN": -6.08, "HSE06": -6.23, "PBEsol": -5.67}, "agreement_between_methods": "The three methods agree on the sign. They span 0.56 eV, or 9% of their mean size.", "parts_in_r²SCAN_eV": {"initial_state": -5.54, "screening": -0.54}, "alignment_and_images_included_in_r²SCAN_eV": -0.6, "reference_sites_in_r²SCAN": [{"neighbours": "4 N at 1.69 to 1.70 Å", "Bader_charge_e": 3.33}]}, {"line": "Ga 2p", "atom": "Ga8", "which": "the Ga whose bonds the defect changes most, or one of several such, which is on or near a site of its own, 2.3 Å from the nearest part of the defect", "neighbours_in_r²SCAN": "2 N at 1.98 to 1.99 Å, 1 P at 2.28 Å, 1 Ga at 2.51 Å and 1 F at 2.56 Å", "Bader_charge_in_r²SCAN_e": 0.91, "against": "the line of Ga in the perfect crystal", "shift_eV": {"r²SCAN": -0.65, "HSE06": -0.67, "PBEsol": -0.59}, "agreement_between_methods": "The three methods agree on the sign. They span 0.08 eV, or 13% of their mean size.", "parts_in_r²SCAN_eV": {"initial_state": -0.15, "screening": -0.5}, "alignment_and_images_included_in_r²SCAN_eV": 0.07, "reference_sites_in_r²SCAN": [{"neighbours": "4 N at 1.95 Å", "Bader_charge_e": 1.61}]}], "structure_in_r²SCAN": {"shape": "One F lies 0.84 Å from a 4-fold site of N, with 3 Ga at 1.91 to 2.46 Å. One P lies on a 4-fold site of N, with 4 Ga at 2.22 to 2.28 Å. Those two atoms are 3.22 Å apart. Of the host's other atoms, these have drawn together: Ga–Ga from 3.18 to 2.51 Å.", "largest_force_eV_per_Å": 0.04, "triplet_above_the_closed_shell_at_this_structure_and_k_point_eV": 2.3, "nearest_and_most_shifted_atoms": {"columns": "atom, x, y and z (Å from the defect's middle), Bader charge (e), and initial-state shift (eV; F 1s, Ga 2p, N 1s and P 2p) from its own site in the perfect crystal, or for one of the defect's own atoms from its reference", "rows": ["F1 1.543 -0.366 -0.268 -0.83 -2.09", "P2 -1.543 0.366 0.268 -1.03 -5.54", "Ga3 1.375 -1.847 0.933 +1.66 +0.59", "Ga4 1.374 0.242 -2.084 +1.68 +0.52", "Ga5 -1.786 -1.730 0.944 +1.43 +0.11", "Ga6 -1.789 0.296 -1.940 +1.44 +0.11", "Ga7 -3.476 1.292 0.932 +1.43 +0.08", "Ga8 0.308 1.449 1.045 +0.91 -0.15", "Ga9 2.811 1.343 0.967 +1.22 -0.08", "N10 1.369 -1.626 -2.481 -1.60 -0.01", "N11 3.000 -2.544 0.229 -1.61 +0.05", "N12 -0.209 -2.601 0.209 -1.60 +0.09", "Ga13 2.960 -2.485 -1.736 +1.62 +0.10", "N14 2.970 1.229 -2.386 -1.61 +0.18", "N15 4.441 0.343 0.275 -1.59 +0.11", "Ga16 -0.218 -2.485 -1.752 +1.63 +0.11", "N17 -0.161 3.193 0.228 -1.60 -0.32", "N18 -0.183 1.257 2.964 -1.61 -0.30", "N19 1.381 -1.540 2.820 -1.60 +0.38", "N20 3.021 3.155 0.225 -1.61 -0.26", "N21 3.019 1.234 2.928 -1.61 -0.26"]}, "references": {"F_N(+2)": "One F lies on a 4-fold site of N, with 4 Ga at 2.19 to 2.28 Å.", "P_Ga(+2)": "One P lies on a 4-fold site of Ga, with 4 N at 1.69 to 1.70 Å."}, "primitive_cell_Å": ["3.1839 0.0000 0.0000", "-1.5920 2.7574 0.0000", "0.0000 0.0000 5.1846"], "supercell_matrix": [[3, -1, 1], [-2, -3, 2], [1, -2, -2]], "nearest_image_Å": 12.6}, "run_times": ["r²SCAN relaxation in VASP, with core levels and a triplet's single point, 3 runs (156 atoms): 953 to 1,888 s each on 16 vCPUs (AMD EPYC).", "r²SCAN relaxation of the perfect cell in VASP, with core levels (156 atoms): 701 s on 16 vCPUs (AMD EPYC).", "r²SCAN single point in VASP, and its Bader charges in critic2, 4 runs (156 atoms): 405 to 791 s each on 16 vCPUs (AMD EPYC).", "r²SCAN single points without a core hole and with each, in VASP, from a semilocal warm-up, 5 runs (156 atoms): 570 to 2,013 s each on 16 vCPUs (AMD EPYC, Intel Xeon).", "HSE06 single point without a core hole, in VASP, from a semilocal warm-up, 4 runs (156 atoms): 2,186 to 3,532 s each on 16 vCPUs (AMD EPYC, Intel Xeon).", "HSE06 single point with a core hole, in VASP, from a semilocal warm-up, 7 runs (156 atoms): 1,786 to 4,330 s each on 16 vCPUs (AMD EPYC, Intel Xeon).", "PBEsol single points without a core hole and with each, in VASP, from a semilocal warm-up, 5 runs (156 atoms): 486 to 1,366 s each on 16 vCPUs (AMD EPYC).", "PBEsol single point without a core hole, in VASP, from a semilocal warm-up (156 atoms): 181 s on 16 vCPUs (Intel Xeon)."]}